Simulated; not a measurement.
{"formula": "Sb2Se3", "space_group": "Pnma", "property": "the gap in a hybrid whose share of exact exchange follows the crystal's screening", "method": {"name": "a dielectric-dependent hybrid, starting from the crystal as relaxed in r²SCAN+rVV10", "program": "dft", "run_in": "DD-r²SCANH with spin–orbit coupling", "in_general": "DD-r²SCANH is r²SCAN with a share 1/ε∞ of exact exchange at every range. Elements beyond Ni bring spin–orbit coupling, except beside some lanthanides. Zero-point motion, narrowing wide gaps by up to 1 eV, is omitted. Allowing for both, over 39 solids (Riemelmoser et al., 2026, Nat. Commun. 17, 8323) its mean error was 0.1 eV for gaps under 4.5 eV and 0.4 above. HSE06 rivals it only below 2 eV. The DFT code gives the permittivity and the levels, and our own scripts find the band edges among them.", "caveats": ["This hybrid has no fitted number, but its authors chose r²SCAN as its base by agreement with measured band gaps, and this crystal may have been among those compared."]}, "caution": "Some of these results are doubtful; see the notes after them.", "structure": {"cell": {"a": 12.01, "b": 3.989, "c": 11.599}, "sites": [["Sb", "4c", 0.0302, 0.25, 0.1708], ["Sb", "4c", 0.3551, 0.25, 0.9615], ["Se", "4c", 0.053, 0.25, 0.6287], ["Se", "4c", 0.2105, 0.25, 0.306], ["Se", "4c", 0.372, 0.25, 0.5541]], "relaxed_in": "r²SCAN+rVV10", "starting_structure": "a measured one from the Crystallography Open Database"}, "values": {"band_gap_by_DD-r²SCANH_in_eV": 1.28, "excess_of_the_least_direct_gap_over_the_band_gap_by_DD-r²SCANH_in_eV": 0.03, "electronic_permittivity_by_r²SCAN": 15.03}, "notes_on_the_results": {"notes": ["The DFT code calculated the crystal as relaxed in r²SCAN+rVV10, with no atom moved, in the dielectric-dependent hybrid DD-r²SCANH, which here is r²SCAN with 6.7% exact exchange at every range.", "That share is the inverse of the electronic permittivity, which by perturbation theory in r²SCAN is 15.0, the mean of the principal values 9.9, 17.1 and 18.1. One share is a rough description of screening that differs so much by direction.", "Band gap in DD-r²SCANH, with spin–orbit coupling: 1.28 eV, indirect, from a point near k = (0, 0, 0.18) to a point near k = (0, 0, 0.33). At their nearest, the two edges' k-points lie 0.08 Å⁻¹ apart. The least direct gap is 1.31 eV, at a point near k = (0, 0, 0.22). Without the coupling the band gap is 1.38 eV. The change that the coupling makes was found on a coarser k-mesh. Here k is in the reciprocal axes of the conventional cell."]}, "run_times": {"this_calculation": ["r²SCAN DFPT permittivity and Born charges with their ground state (20 atoms, 40 k-points, 960-point k-mesh for the field's response in a reduced basis): 16 min on 16 vCPUs (AMD EPYC).", "r²SCAN-based global hybrid single point with band energies (20 atoms, 32 k-points, bands at 4 k-points): 11 min on 32 vCPUs (Intel Xeon).", "r²SCAN-based global hybrid single point with band energies (20 atoms, 6 k-points, bands at 8 k-points): 2.9 min on 16 vCPUs (Intel Xeon).", "r²SCAN+SOC single point with band energies (20 atoms, 12 k-points, with a search for the band edges over many further k-points): 1.8 h on 16 vCPUs (AMD EPYC).", "r²SCAN-based global hybrid+SOC single point with band energies (20 atoms, 6 k-points, bands at 4 k-points): 14 min on 32 vCPUs (Intel Xeon).", "Together these used 46 vCPU-hours."]}}